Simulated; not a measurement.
{"formula": "La4Ti3O8S4", "space_group": "C2", "property": "Bader charges", "method": {"name": "r²SCAN, with Bader's analysis of the density", "program": "our DFT code", "known_error": "In our tests on over 100 crystals, our DFT code's and VASP's mean charges of an element differed by 0.01 e in the median, and by about 0.3 e at most, in perchlorates, where our DFT code's match a calculation with all the electrons."}, "notes": ["Sites are numbered by element in the order of the structure's list, and are given only where an element's atoms differ by 0.05 e or more.", "A Bader charge is not an oxidation state: in a salt it's usually smaller, and in an alloy it also counts how the atoms share the space.", "Our own script averages the atoms' charges, and gives any maximum of the density on a bond between two like atoms of a non-metal or metalloid to those atoms.", "The remaining notes are on the crystal's structure and ground state.", "The gap in r²SCAN is typically 20 to 30% too narrow, by our tests."], "values": {"mean_charges_e": {"La": 2.08, "Ti": 2.21, "O": -1.25, "S": -1.23}, "charges_of_unlike_sites_e": {"La1": 2.1, "La2": 2.02, "La3": 2.1, "La4": 2.08, "Ti1": 2.03, "Ti2": 2.22, "Ti3": 2.26, "Ti4": 2.26, "O1": -1.24, "O2": -1.28, "O3": -1.24, "O4": -1.28, "O5": -1.2, "O6": -1.26, "O7": -1.24, "O8": -1.28, "S1": -1.17, "S2": -1.25, "S3": -1.27, "S4": -1.25}, "mean_basin_volumes_Å3": {"La": 18.5, "Ti": 7.7, "O": 13.3, "S": 25.8}}, "structure": {"cell": {"a": 18.589, "b": 3.938, "c": 17.874, "beta": 110.3}, "sites": [["La", "4c", 0.0503, 0.0049, 0.1843], ["La", "4c", 0.1341, 0.991, 0.4388], ["La", "4c", 0.1876, 0, 0.6771], ["La", "4c", 0.2031, 0.4877, 0.0707], ["Ti", "2a", 0, 0.5832, 0], ["Ti", "2b", 0, 0.3107, 0.5], ["Ti", "4c", 0.0099, 0.5327, 0.6884], ["Ti", "4c", 0.1493, 0.4608, 0.8277], ["O", "4c", 0.0054, 0.988, 0.3106], ["O", "4c", 0.0407, 0.4856, 0.4244], ["O", "4c", 0.0433, 0.4871, 0.8064], ["O", "4c", 0.0651, 0.4962, 0.103], ["O", "4c", 0.075, 0.0282, 0.5507], ["O", "4c", 0.1141, 0.5008, 0.7036], ["O", "4c", 0.1644, 0.0006, 0.8212], ["O", "4c", 0.2154, 0.4905, 0.9343], ["S", "4c", 0.0798, 0.9839, 0.9714], ["S", "4c", 0.1312, 0.4943, 0.3101], ["S", "4c", 0.2123, 0.503, 0.5647], ["S", "4c", 0.2166, 0.9957, 0.1989]], "relaxed_in": "r²SCAN", "starting_structure": "a calculated one from the Materials Project"}, "ground_state": {"method": "r²SCAN", "program": "our DFT code", "energy_above_hull_meV_per_atom": 0, "magnetic_order": "none"}, "run_times": {"this_property": ["Our DFT code, r²SCAN single point with Bader charges (38 atoms, 80 k-points): 46 s on 16 vCPUs (AMD EPYC)."]}}